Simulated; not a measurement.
{"formula": "PbBiO(AsO4)", "space_group": "C2/m", "property": "phonon spectrum", "method": {"name": "harmonic phonons by finite displacements in r²SCAN", "program": "Our DFT code for the forces and phonopy 4.13 for the interpolation, with our own scripts for the force constants and sums", "known_error": "In our tests of r²SCAN, 11 of 136 crystals with a measured structure had an imaginary mode, and in 7 crystals whose lowest mode was at 20i to 73i cm⁻¹, VASP's lay within 9 cm⁻¹ of it."}, "notes": ["The force constants are from frozen waves at 6 distinct wavevectors, on a superlattice that is at least 11 Å across.", "The LO–TO splitting is from Born charges and ε∞ found by perturbation theory in our DFT code with r²SCAN.", "The optical frequencies at Γ are without the shift of the longitudinal modes.", "The zone's boundary is listed only where a wave doubles the cell.", "The dispersion's lines are in the reciprocal axes of the conventional cell, and run from Γ up to the wave that doubles the primitive cell. A point with * is interpolated, which is least sure for the lowest branches, and can make a real mode imaginary. At ζ = 0 the longitudinal modes have their shift for that direction.", "A negative frequency is an imaginary one.", "Wavevectors q are in the reciprocal axes of the conventional cell.", "The vibrations are calculated without spin–orbit coupling, which can shift them with such heavy atoms.", "The remaining notes are on the crystal's structure and ground state.", "A real form can lie above another if it is made at high pressure or temperature. DFT can also misrank two forms, as r²SCAN puts rutile above anatase, and hcp Co above bcc.", "With spin–orbit coupling a gap in r²SCAN is usually too narrow, so it needn't be nearer the real one than the gap without."], "caution": "Some of these results are doubtful; see the notes after them.", "values": {"has_imaginary_modes": true, "most_imaginary_frequency_cm-1": -54, "most_imaginary_at": "q = (0, 0, 1/2)", "highest_frequency_cm-1": 877, "optical_frequencies_at_gamma_cm-1": [-35, 29, 41, 43, 67, 74, 79, 79, 80, 87, 104, 105, 117, 118, 123, 140, 140, 143, 148, 163, 178, 258, 295, 314, 317, 319, 331, 340, 361, 365, 367, 367, 404, 430, 446, 490, 550, 746, 746, 747, 748, 805, 817, 824, 832], "highest_longitudinal_frequency_at_gamma_cm-1": 877, "frequencies_at_zone_boundary_cm-1": {"q = (0, 0, 1/2)": [-54, -27, 33, 52, 54, 57, 60, 62, 72, 77, 85, 91, 96, 115, 116, 124, 124, 127, 131, 149, 162, 171, 175, 188, 260, 277, 303, 306, 315, 353, 358, 358, 360, 364, 380, 400, 433, 449, 546, 559, 744, 746, 747, 752, 808, 823, 824, 877], "q = (1, 0, 0)": [-31, -28, 34, 40, 41, 55, 61, 62, 75, 81, 86, 90, 93, 96, 107, 115, 124, 136, 142, 144, 163, 167, 179, 197, 270, 298, 309, 322, 332, 340, 344, 351, 355, 358, 377, 437, 438, 446, 496, 549, 745, 746, 786, 800, 812, 813, 821, 849], "q = (1, 0, 1/2)": [-30, -18, 47, 49, 52, 55, 68, 76, 79, 81, 88, 90, 101, 109, 111, 120, 130, 139, 160, 161, 164, 178, 183, 199, 270, 294, 304, 308, 308, 334, 334, 359, 372, 376, 396, 410, 424, 449, 523, 545, 744, 747, 788, 800, 816, 817, 824, 843], "q = (1/2, 1/2, 0)": [17, 31, 46, 50, 54, 57, 62, 77, 83, 84, 87, 91, 98, 104, 116, 117, 135, 141, 151, 154, 161, 168, 174, 181, 274, 302, 311, 321, 328, 340, 346, 356, 359, 379, 405, 420, 454, 456, 488, 529, 749, 750, 785, 793, 808, 812, 823, 825], "q = (1/2, 1/2, 1/2)": [35, 42, 49, 50, 63, 63, 68, 78, 80, 85, 95, 96, 103, 109, 124, 134, 144, 145, 156, 172, 176, 181, 184, 184, 267, 291, 292, 318, 319, 324, 348, 351, 369, 383, 404, 419, 456, 456, 504, 520, 748, 751, 788, 794, 810, 815, 822, 826]}, "dispersion_cm-1": {"(ζ, 0, 0)": {"ζ = 0": [-35, 0, 0, 0, 29, 41, 43, 67, 75, 79, 80, 87, 91, 104, 105, 117, 118, 139, 140, 143, 148, 163, 178, 186, 258, 310, 314, 317, 319, 339, 340, 361, 365, 367, 404, 425, 430, 446, 496, 550, 746, 746, 747, 801, 805, 818, 824, 858], "ζ = 1/2*": [-32, -17, 22, 36, 41, 49, 54, 68, 71, 74, 75, 88, 100, 102, 110, 111, 125, 137, 139, 149, 153, 166, 180, 188, 262, 311, 312, 312, 320, 341, 341, 358, 361, 373, 379, 429, 439, 446, 495, 550, 745, 747, 763, 805, 806, 817, 821, 855], "ζ = 1": [-31, -28, 34, 40, 41, 55, 61, 62, 75, 81, 86, 90, 93, 96, 107, 115, 124, 136, 142, 144, 163, 167, 179, 197, 270, 298, 309, 322, 332, 340, 344, 351, 355, 358, 377, 437, 438, 446, 496, 549, 745, 746, 786, 800, 812, 813, 821, 849]}, "(0, ζ, 0)": {"ζ = 0": [0, 0, 0, 29, 41, 43, 47, 74, 79, 79, 80, 87, 104, 105, 109, 117, 123, 139, 140, 143, 145, 148, 170, 178, 258, 295, 317, 319, 319, 331, 361, 362, 365, 367, 404, 430, 442, 446, 490, 550, 746, 747, 748, 804, 805, 817, 824, 832], "ζ = 1/2*": [14, 32, 45, 46, 51, 61, 70, 77, 82, 83, 91, 91, 97, 105, 113, 126, 131, 142, 142, 153, 167, 169, 172, 181, 270, 307, 313, 316, 329, 340, 346, 349, 366, 377, 406, 419, 454, 459, 485, 530, 750, 751, 781, 801, 808, 808, 818, 828], "ζ = 1": [-31, -28, 34, 40, 41, 55, 61, 62, 75, 81, 86, 90, 93, 96, 107, 115, 124, 136, 142, 144, 163, 167, 179, 197, 270, 298, 309, 322, 332, 340, 344, 351, 355, 358, 377, 437, 438, 446, 496, 549, 745, 746, 786, 800, 812, 813, 821, 849]}, "(0, 0, ζ)": {"ζ = 0": [-35, 0, 0, 0, 29, 41, 43, 67, 75, 79, 80, 80, 87, 104, 117, 118, 123, 132, 139, 140, 143, 163, 171, 178, 258, 297, 314, 317, 319, 339, 340, 361, 365, 367, 384, 407, 430, 446, 550, 557, 746, 746, 747, 748, 805, 821, 824, 877], "ζ = 1/4*": [-48, -22, 22, 43, 43, 49, 49, 66, 74, 77, 81, 86, 91, 109, 115, 119, 130, 132, 139, 139, 158, 163, 172, 182, 259, 287, 309, 310, 317, 345, 348, 362, 363, 365, 382, 403, 432, 447, 548, 558, 745, 746, 747, 750, 807, 822, 824, 877], "ζ = 1/2": [-54, -27, 33, 52, 54, 57, 60, 62, 72, 77, 85, 91, 96, 115, 116, 124, 124, 127, 131, 149, 162, 171, 175, 188, 260, 277, 303, 306, 315, 353, 358, 358, 360, 364, 380, 400, 433, 449, 546, 559, 744, 746, 747, 752, 808, 823, 824, 877]}}, "density_of_states": {"bin_width_cm-1": 50, "percent_of_modes": [7, 18, 13, 11, 0, 4, 11, 7, 6, 3, 3, 0, 0, 0, 3, 5, 8, 0], "percent_imaginary": 1.2}, "mean_frequency_cm-1": null, "zero_point_energy_meV_per_atom": null, "vibrational_entropy_J_per_K_mol_atoms": null, "isochoric_heat_capacity_J_per_K_mol_atoms": null}, "structure": {"cell": {"a": 13.301, "b": 5.531, "c": 7.086, "beta": 112.44}, "sites": [["Pb", "4i", 0.1618, 0, 0.1241], ["Bi", "4i", 0.486, 0, 0.746], ["As", "4i", 0.1623, 0, 0.6509], ["O", "4g", 0, 0.2651, 0], ["O", "4i", 0.0863, 0, 0.3991], ["O", "4i", 0.2972, 0, 0.697], ["O", "8j", 0.1401, 0.247, 0.7729]], "relaxed_in": "r²SCAN", "starting_structure": "a calculated one from the Materials Project"}, "ground_state": {"method": "r²SCAN", "program": "our DFT code", "energy_above_hull_meV_per_atom": 14, "magnetic_order": "none"}, "notes_on_the_results": {"notes": ["There are imaginary modes at 4 of the 6 wavevectors that were calculated. The lowest calculated mode is 54i cm⁻¹ at q = (0, 0, 1/2). It has 65% of its kinetic energy on O, 17% on Bi and 15% on As, and moves the atoms mostly along b. O moves furthest. So the crystal would distort at 0 K, unless zero-point motion prevents it. Heat can make such a structure stable, which harmonic phonons can't show.", "The sums over the modes don't count as values, since they need every mode to be real. With every imaginary mode, which is 1.2% of all, taken as a real one of the same size, the sums over the zone give a mean frequency of 309 cm⁻¹, a zero-point energy of 57.5 meV per atom, and at 298 K an entropy of 28.3 and a heat capacity of 19.9 J/(K·mol of atoms). The lowest gap in the spectrum runs from 203 to 258 cm⁻¹.", "The remaining notes are on the crystal's structure and ground state.", "The crystal lies 14 meV per atom above another structure of this formula, one from OQMD in space group P-1.", "Without spin–orbit coupling, a wide gap in r²SCAN of an oxide of Bi is typically within about 10% of the measured edge of absorption."]}, "run_times": {"this_property": ["Our DFT code, r²SCAN single point, 31 runs (16 atoms, 64 k-points): 24 to 42 s each on 4 vCPUs (AMD EPYC), summing to 15 min.", "Our DFT code, r²SCAN single point, 94 runs (32 atoms, 32 k-points): 14 to 23 s each on 16 vCPUs (AMD EPYC), summing to 30 min.", "Our DFT code, r²SCAN DFPT permittivity and Born charges with their ground state (16 atoms, 48 k-points, further k-points of its own for the field's response): 29 s on 16 vCPUs (AMD EPYC).", "phonopy, phonon spectrum and thermal properties from given force constants (16 atoms): 6 s on 4 vCPUs (AMD EPYC).", "phonopy, phonon density of states from given force constants (16 atoms): 3 s on 4 vCPUs (AMD EPYC).", "phonopy, phonon dispersion from given force constants (16 atoms): 2 s on 4 vCPUs (AMD EPYC).", "Together these used 9.0 vCPU-hours."]}}